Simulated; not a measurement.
{"step": "CH3NH* → CH3N* + H*", "face": "Ni(111)", "about": "Part of a network of reactions for the thermal atomic layer deposition of Ni on itself. The slab was cut from the crystal at rev-vdW-DF2's lattice (a = 3.497 Å), and is 6.1 Å thick, with its lowest 50% of atoms held. It's a magnet in rev-vdW-DF2, with up to 0.7 μB on an atom, and the learned potentials that proposed its structures take no spin. In rev-vdW-DF2's tests of this slab with Cl, CO and an adatom, a finer k-mesh than the energies' moved an energy of adsorption by up to 0.01 eV (0.8%), a wider cell (where the site was the same) by 0.007 eV (0.4%), and more held layers by 0.01 eV (0.6%), where the percentages are of those energies' mean size. r²SCAN+rVV10 makes the clean slab a stronger magnet than rev-vdW-DF2 does (0.81 μB an atom against 0.65), and can stand apart on it: counted from CH₄ and H₂, it puts a C atom 0.48 eV higher, against at most 0.13 on the pure metals without spin.", "method": "Plane-wave PAW DFT in our DFT code. rev-vdW-DF2 made the structures and vibrations, from starts that learned potentials proposed, and r²SCAN+rVV10, optB88-vdW and RPBE are single points on those structures. optB88-vdW is close kin to rev-vdW-DF2, so their agreement shows little, and RPBE has no dispersion, so it binds large fragments too weakly. A star marks what is adsorbed. Each fragment is alone in its cell on a clean face, where a film that grows is crowded and rough. Energies are electronic, with no zero-point energy unless they say so. The slab is Ni64, with its lowest 32 atoms held, in a cell of 0.85 nm² by 22.5 Å, with a dipole correction. Its k-mesh is 2×2 shifted for structures and 3×3 shifted for energies, which are extrapolated from a Gaussian smearing of 0.2 eV. Each energy had a search for lower electronic states. rev-vdW-DF2's also tested for a magnet, and the other methods have spin only where it found one. Wavenumbers are with the slab held still, so by the reduced mass the stretch of a bond to one of its atoms is too low, by up to about half where that atom is much the lighter. Reactants and products are each at their lowest found, and apart, from runs that aren't among those timed here. Atoms count as bonded within 1.22 times the sum of their covalent radii plus 0.1 Å, and hollows of different stacking aren't told apart.", "search": "The learned potential PET-MAD began 18 scans and 40 guesses with the bonds half made, and refined the lowest, which it also tried at 24 other places. Another learned potential climbed from 32 copies of the lowest tops. DFT tried 3 of the lowest paths, and a lower one may exist. Moves between sites and conformers are taken to be faster than the step. One calculator jumped between all these structures, which is the likely cause of any warning on its trajectory's energy.", "known_errors": ["Against 15 barriers of small molecules on Ru, Rh, Ir and NiAl, derived from measurements (three are those of functionals that match molecular beams, one of them RPBE), the mean absolute error was 0.41 eV (46% of the mean size) in rev-vdW-DF2, 0.50 (55%) in r²SCAN+rVV10, 0.35 (39%) in optB88-vdW and 0.16 (18%) in RPBE. On average rev-vdW-DF2 put the 7 from the gas 0.56 eV (77%) too low, the 5 splittings on the surface 0.29 eV (31%) too low and the 3 recombinations 0.28 eV (22%) too high. In rev-vdW-DF2, 29 differences between them of over 0.2 eV (0.87 on average) were 58% off, and 86% had the right sign. So rev-vdW-DF2 missed our pass mark (0.2 eV and 25%, with differences under 50% off and 85% right in sign). RPBE met it. Trends between faces are barely tested. No measured case had a halogen, a precursor or a large ligand, or was on Mo or a silicide.", "A random 162 steps were searched again on PET-MAD alone, about three times as hard and from another seed. In rev-vdW-DF2 its top was over 0.1 eV lower (about 14% of a typical barrier) in 24, and that much higher in 11. Only 10 of the lower ones were converged saddles that lead to the products, and those were at most 0.5 eV lower.", "As a test of the program alone, VASP made r²SCAN+rVV10 single points on the same structures for 1099 steps of smaller fragments without spin. Its barriers differed from our DFT code's by a mean 0.004 eV (0.6% of their mean size), and by at most 0.03."], "outcome": "The top is a saddle that was converged on DFT's forces, with a negative curvature along its mode. DFT relaxations from its two sides gave the structures before and after it. Those could stop at 0.05 eV/Å, so either may be a shelf and no true minimum.", "top_above_the_reactants_eV": {"rev-vdW-DF2": 0.6, "r²SCAN+rVV10": 0.68, "optB88-vdW": 0.69, "RPBE": 0.7, "range": "0.10 eV, 15% of their mean size (0.09 eV without RPBE)"}, "reaction_energy_eV": {"rev-vdW-DF2": -0.59, "r²SCAN+rVV10": -0.48, "optB88-vdW": -0.53, "RPBE": -0.46, "range": "0.13 eV, 25% of their mean size (0.11 eV without RPBE)", "signs": "agree"}, "rates": {"about": "By transition-state theory, at kT/h over the highest in free energy of the top and the two sides, with no tunnelling, diffusion or count of equivalent paths. Where two fragments meet, a constant is per site, and is to be multiplied by both coverages. The adsorbate's atoms vibrate harmonically on a rigid slab, with imaginary modes and those under 50 cm⁻¹ raised to that, which understates the entropy of what is loosely bound.", "°C": [200, 300, 400], "forward": {"rev-vdW-DF2_zero_point_change_to_the_top_eV": -0.2, "rev-vdW-DF2_prefactor_over_the_top_at_300_°C_per_s": "1.9e+13", "log10_rate_constant_per_s": {"rev-vdW-DF2": [8.9, 9.7, 10.3], "r²SCAN+rVV10": [8.1, 9.1, 9.8], "optB88-vdW": [8.0, 9.0, 9.7], "RPBE": [7.8, 8.9, 9.6], "range": [1.1, 0.8, 0.7], "range_without_RPBE": [0.9, 0.7, 0.6]}}, "backward": {"rev-vdW-DF2_zero_point_change_to_the_top_eV": -0.08, "rev-vdW-DF2_prefactor_over_the_top_at_300_°C_per_s": "3.3e+13", "log10_rate_constant_per_s": {"rev-vdW-DF2": [1.5, 3.7, 5.2], "r²SCAN+rVV10": [1.9, 4.0, 5.5], "optB88-vdW": [1.3, 3.5, 5.0], "RPBE": [1.8, 4.0, 5.4], "range": [0.6, 0.5, 0.5], "range_without_RPBE": [0.6, 0.5, 0.5]}}}, "in_rev-vdW-DF2": {"apart": {"CH3NH*": "N to 2 Ni", "CH3N*": "N to 3 Ni", "H*": "H to 3 Ni"}, "along_the_path": {"before": {"eV_against_the_top_on_the_structures_mesh": -0.6, "parting_N5–H6_Å": 1.03, "bonded": "N to 2 Ni"}, "top": {"eV_against_the_top_on_the_structures_mesh": 0.0, "parting_N5–H6_Å": 1.32, "bonded": "N to 3 Ni; H to 2 Ni"}, "after": {"eV_against_the_top_on_the_structures_mesh": -1.14, "parting_N5–H6_Å": 2.68, "bonded": "N to 3 Ni; H to 3 Ni"}}, "at_the_top": {"bonds_to_the_slab_Å": {"N5–Ni(s)": [1.89, 1.91, 1.92], "H6–Ni(s)": [1.78, 1.78]}, "own_bonds_Å": {"C1–H2": 1.1, "C1–H3": 1.1, "C1–H4": 1.1, "C1–N5": 1.47, "N5–H6": 1.32}, "bader_charge_e": -0.45, "bader_charges_e": {"C1": 0.33, "H2": 0.03, "H3": 0.03, "H4": 0.03, "N5": -0.98, "H6": 0.12}, "work_function_eV": {"clean": 5.33, "with_it": 4.69}, "d_band_centre_of_the_bonded_atoms_when_clean_eV": -1.46, "moment_of_the_cell_μB": {"clean": 41.45, "with_it": 40.7}, "largest_move_of_a_slab_atom_Å": 0.12, "wavenumbers_cm-1": "966i 52 123 161 340 366 456 473 1020 1076 1079 1258 1388 1419 1430 2930 3000 3007", "structure_Å": "C1 0.00 0.00 2.75; H2 0.93 -0.50 3.05; H3 0.05 1.06 3.05; H4 -0.85 -0.48 3.26; N5 -0.16 -0.09 1.29; H6 -1.29 -0.74 1.09; Ni(s) -0.08 -1.57 0.08; Ni(s) -1.41 0.72 0.08; Ni(s) 1.11 0.64 0.08"}}, "run_times": ["a search for a fragment's poses with the learned potential PET-MAD (70 atoms): 134 s on 16 vCPUs (AMD EPYC).", "a search for a step's saddles with the learned potential PET-MAD (70 atoms): 398 s on 16 vCPUs (Intel Xeon).", "rev-vdW-DF2 search for a saddle and its ends in our DFT code, with the learned potential PET-MAD choosing the steps (70 atoms): 955 s on 16 vCPUs (AMD EPYC).", "rev-vdW-DF2 relaxation of a slab in our DFT code (64 atoms): 78 s on 16 vCPUs (AMD EPYC).", "rev-vdW-DF2 single point on a slab in our DFT code, with a search for lower electronic states, 3 runs (64 to 70 atoms): 145 to 168 s each on 16 vCPUs (AMD EPYC, Intel Xeon).", "r²SCAN+rVV10 single point on a slab in our DFT code, with a search for lower electronic states, 2 runs (64 to 70 atoms): 484 to 550 s each on 16 vCPUs (AMD EPYC, Intel Xeon).", "optB88-vdW single point on a slab in our DFT code, with a search for lower electronic states, 2 runs (64 to 70 atoms): 158 to 197 s each on 16 vCPUs (AMD EPYC).", "RPBE single point on a slab in our DFT code, with a search for lower electronic states, 2 runs (64 to 70 atoms): 201 to 316 s each on 16 vCPUs (AMD EPYC, Intel Xeon).", "searches for saddles and their ends with a learned potential, and not DFT (70 atoms): 20 s on one shared H100.", "rev-vdW-DF2 force constants of an adsorbate by finite differences in our DFT code (70 atoms): 1,415 s on 16 vCPUs (Intel Xeon)."]}